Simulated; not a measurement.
{"material": "amorphous SiO₂/largely crystalline HfO₂ with an oxide layer of 50% Gd and 50% Y", "family": "dipole layers between amorphous silica and largely crystalline hafnia", "design": {"dopant": "Y", "codopant": "Gd", "share": 50}, "added_cations_1e14_per_cm2": {"Gd": 3.63, "Y": 3.63}, "method": "Learned potentials made this structure. NEP89 quenched the two films, and PET-MAD relaxed them, and then, with every mass set to 25 u, melted the middle of the stack at 5000 K, held it at 3200 K for 4.5 ps, cooled it to 1400 K in 9 ps and then to 100 K, and relaxed it. r²SCAN in VASP at 420 eV (PAW, Γ point, dipole correction) then relaxed it for up to 12 steps, towards 0.12 eV/Å. Atoms tagged 0 stayed where the potentials put them, and those tagged 2 moved as one body. A threshold shift is the vacuum step of a blank, which is the same stack with a layer of HfO₂, less this stack's. The learned potential is poor for open 4f shells, so it melted Y in place of Gd, and only the DFT relaxation tells the two apart. There Gd is trivalent, with its 4f electrons held in the core, so their levels are left out of the gap. Our DFT code has no PAW file of Eu, Gd or Yb with 4f in the core, so VASP calculated these cells. The undoped ones are our DFT code's.", "check_against_measurements": "This method missed its check: for six elements, differences between mean shifts were 0.32 V off, where 0.25 was allowed and predicting no change gives 0.44. That supports a large change's direction, and not its size. The other quantities are unchecked. Measured with Gd alone, in other stacks: about −0.35 V from a cap of unknown dose, though +0.11 V without the gate's silicon overlayer (Caraveo-Frescas et al., Applied Physics Letters, 2012). Measured with Y alone, in other stacks: −0.14 V for 0.1 nm of its oxide, and −0.22 V for 0.7 nm (Zheng et al., IEEE Transactions on Electron Devices, 2022).", "limits": "There is no silicon channel, gate metal or fixed charge, and the layer was put at the interface by hand. The potentials have no explicit long-range electrostatics. PET-MAD's energies favour large dipoles more than r²SCAN's do, so it probably exaggerates differences between layers. The slab's free faces can set its gap. The melt's height is fixed by an assumed volume for each oxide, which the added thickness mostly repeats.", "note": "This is one small glass. Its step scatters from glass to glass by 0.6 to 1.2 V, depending on the layer, so only the mean of many is a prediction. A state's shares are of its weight inside VASP's PAW spheres, and another division would give other shares.", "zero_of_the_shifts": "The blank only adds HfO₂ to HfO₂, which should shift nothing, yet its vacuum step lies 0.26 ± 0.05 V from that of the stack with no layer, for an unknown cause. So the zero of these shifts is unsure by about that much, and those from the blank were mostly more negative than the measured ones.", "threshold_shift_of_all_cells_V": {"mean": -0.5, "standard_error": 0.072, "cells": 128, "mean_from_the_stack_with_no_layer": -0.236}, "r2SCAN": {"vacuum_step_hafnia_less_silica_eV": -1.006, "slab_gap_eV": 4.128, "highest_filled_state_shares": {"Si": 0.0, "O": 0.94, "Hf": 0.06, "Gd": 0.0, "Y": 0.0}, "lowest_empty_state_shares": {"Si": 0.0, "O": 0.14, "Hf": 0.68, "Gd": 0.18, "Y": 0.0}, "threshold_shift_V": -1.136, "largest_force_left_eV_per_angstrom": 0.094, "dopants": {"Gd": {"effective_coordination_number": 5.3, "oxygen_bond_angstrom": 2.306, "share_of_its_oxygens_on_Si": 0.32, "share_of_its_oxygens_on_Hf": 0.68}, "Y": {"effective_coordination_number": 5.14, "oxygen_bond_angstrom": 2.264, "share_of_its_oxygens_on_Si": 0.5, "share_of_its_oxygens_on_Hf": 0.56}}, "Si_O_Si_bridges": 42, "oxygens_on_one_Si": 12, "O_O_bonds": 0}, "structure_from_the_learned_potentials": {"cell_angstrom": [10.5, 10.5, 29.0], "elements": "Si Si O O O Si O Si Si O O Si O O Si O O O O O O Si O O Si Si Si Si O O O Si O O O O Si O Si O O O O O Si O O O Si O O Si O Si O O Si O O O Si O Si O O O O O Si O Si O Hf O Hf O O O O O O O O O Hf Hf Hf Hf O O O O O O O Hf Hf Hf O O O O O Hf Hf O O O O Hf O Hf O O O Hf O Hf Hf O Hf O O Hf O O O O Hf Hf Hf O Hf O O O O O Hf O Hf O O O O O Gd O Y Gd Y O O Y Gd O O O Y O O O O Gd", "tags": "11010011101110000100101101000010011000100000001101111100010111110011101111111111112121212122211211222122222122221212212212121221212111212111122211111111111111111111", "positions_angstrom": [[6.308, 2.171, 12.393], [5.774, 7.556, 9.49], [6.332, 1.3, 5.16], [3.009, 4.685, 12.269], [5.314, 8.679, 8.367], [4.929, 1.329, 6.014], [3.354, 2.04, 11.484], [7.996, 3.547, 10.523], [2.294, 8.7, 12.744], [9.841, 3.925, 6.887], [5.457, 0.793, 12.217], [10.292, 10.413, 11.834], [1.042, 3.159, 11.535], [1.359, 10.039, 5.406], [8.41, 9.022, 7.354], [3.289, 8.158, 5.587], [5.456, 6.79, 6.383], [8.146, 4.636, 11.681], [3.045, 9.826, 7.599], [9.927, 9.384, 6.925], [4.559, 6.591, 9.968], [8.284, 3.799, 7.349], [0.539, 0.722, 10.641], [8.818, 9.784, 11.505], [10.483, 0.13, 6.052], [6.122, 7.138, 14.748], [7.74, 1.018, 5.934], [6.879, 6.454, 7.078], [4.402, 2.863, 6.094], [0.426, 1.409, 6.922], [9.18, 2.429, 10.7], [3.821, 6.833, 6.366], [3.861, 0.31, 5.323], [4.401, 1.363, 15.547], [0.78, 6.026, 12.558], [8.003, 7.577, 6.749], [0.567, 2.962, 7.313], [3.082, 6.84, 7.844], [0.241, 2.336, 10.384], [7.867, 2.301, 6.921], [8.279, 9.181, 8.946], [9.19, 0.723, 5.18], [6.716, 6.516, 8.697], [3.444, 5.372, 5.739], [4.472, 10.071, 8.373], [1.948, 3.514, 6.739], [8.902, 1.143, 15.469], [4.187, 0.002, 9.94], [2.856, 9.693, 5.969], [7.047, 6.946, 13.444], [6.631, 2.693, 10.882], [3.446, 5.829, 9.044], [2.372, 8.444, 14.34], [9.104, 1.76, 13.983], [8.104, 3.951, 8.94], [0.556, 2.949, 8.931], [3.469, 4.04, 6.689], [7.348, 4.232, 15.962], [7.447, 10.14, 6.716], [9.37, 6.01, 14.479], [2.474, 3.125, 12.303], [3.154, 10.068, 12.423], [2.138, 5.955, 11.662], [2.807, 7.438, 11.894], [3.98, 4.497, 8.194], [5.157, 0.792, 7.547], [2.175, 5.651, 10.049], [10.176, 0.86, 13.153], [4.049, 0.568, 11.449], [7.414, 4.981, 6.653], [8.206, 8.607, 10.448], [6.585, 8.331, 10.663], [7.492, 8.73, 19.238], [2.022, 6.96, 17.478], [0.62, 1.797, 19.488], [7.782, 6.757, 18.31], [10.3, 5.514, 19.542], [4.773, 6.797, 17.565], [4.335, 1.392, 18.467], [3.34, 9.181, 16.935], [5.571, 5.171, 19.439], [0.762, 3.181, 18.012], [2.415, 9.478, 23.832], [5.837, 7.946, 20.118], [2.413, 2.793, 22.306], [9.114, 7.024, 16.329], [5.913, 8.042, 22.312], [9.476, 10.098, 16.67], [4.164, 6.639, 21.826], [5.912, 2.711, 20.228], [9.415, 9.474, 23.836], [7.663, 9.161, 22.019], [2.413, 1.417, 23.778], [9.025, 7.923, 20.214], [5.136, 5.806, 15.013], [4.166, 0.128, 23.403], [1.627, 8.904, 18.049], [8.433, 5.762, 19.905], [2.414, 6.668, 23.781], [0.664, 9.161, 22.016], [0.666, 6.64, 21.825], [7.902, 4.226, 18.638], [0.663, 3.911, 22.013], [5.914, 2.794, 22.306], [7.665, 0.127, 23.404], [2.411, 4.226, 23.833], [7.662, 6.641, 21.825], [2.946, 5.057, 19.262], [4.162, 1.39, 21.822], [7.664, 5.377, 23.405], [0.666, 1.389, 21.82], [9.414, 2.793, 22.306], [10.17, 8.33, 17.636], [5.915, 4.222, 23.835], [6.645, 0.042, 19.524], [4.163, 5.377, 23.407], [7.665, 1.389, 21.821], [4.204, 6.7, 19.525], [0.664, 5.377, 23.404], [9.414, 6.664, 23.779], [4.291, 3.395, 19.164], [4.164, 3.912, 22.018], [2.844, 8.292, 19.843], [9.414, 8.043, 22.31], [7.126, 6.894, 16.03], [4.167, 9.164, 22.015], [9.414, 1.413, 23.775], [9.548, 0.935, 18.32], [2.415, 8.044, 22.309], [7.587, 1.83, 19.54], [0.665, 0.128, 23.402], [2.607, 5.322, 15.481], [6.351, 5.285, 17.409], [2.318, 2.853, 13.899], [5.913, 9.471, 23.84], [9.372, 8.609, 15.117], [9.414, 4.224, 23.833], [2.534, 2.487, 20.15], [3.539, 7.123, 15.966], [1.606, 0.037, 19.293], [1.149, 5.18, 18.219], [5.915, 1.412, 23.773], [7.664, 3.912, 22.016], [5.911, 6.663, 23.781], [10.28, 5.298, 16.667], [0.711, 9.109, 12.331], [8.964, 3.135, 16.906], [9.39, 2.604, 20.248], [0.747, 4.796, 14.474], [5.742, 0.485, 17.06], [7.572, 4.713, 13.762], [7.705, 1.839, 13.188], [5.073, 8.324, 15.021], [4.233, 3.623, 15.087], [9.413, 7.507, 12.962], [9.584, 3.269, 14.354], [9.067, 7.356, 10.862], [7.174, 1.927, 17.598], [2.766, 0.012, 15.278], [4.787, 3.895, 17.264], [5.665, 3.327, 13.341], [7.62, 9.432, 17.328], [1.011, 10.338, 16.553], [3.676, 0.143, 20.025]]}, "structure_after_r2SCAN": {"cell_angstrom": [10.5, 10.5, 29.0], "elements": "Si Si O O O Si O Si Si O O Si O O Si O O O O O O Si O O Si Si Si Si O O O Si O O O O Si O Si O O O O O Si O O O Si O O Si O Si O O Si O O O Si O Si O O O O O Si O Si O Hf O Hf O O O O O O O O O Hf Hf Hf Hf O O O O O O O Hf Hf Hf O O O O O Hf Hf O O O O Hf O Hf O O O Hf O Hf Hf O Hf O O Hf O O O O Hf Hf Hf O Hf O O O O O Hf O Hf O O O O O Gd O Y Gd Y O O Y Gd O O O Y O O O O Gd", "tags": "11010011101110000100101101000010011000100000001101111100010111110011101111111111112121212122211211222122222122221212212212121221212111212111122211111111111111111111", "positions_angstrom": [[6.345, 2.009, 12.289], [5.759, 7.547, 9.483], [6.332, 1.3, 5.16], [3.004, 4.509, 12.214], [5.314, 8.679, 8.367], [4.929, 1.329, 6.014], [3.318, 1.877, 11.454], [7.992, 3.448, 10.482], [2.334, 8.52, 12.67], [9.841, 3.925, 6.887], [5.478, 0.642, 12.144], [10.359, 10.253, 11.73], [0.996, 3.023, 11.51], [1.359, 10.039, 5.406], [8.41, 9.022, 7.354], [3.289, 8.158, 5.587], [5.456, 6.79, 6.383], [8.146, 4.507, 11.662], [3.045, 9.826, 7.599], [9.927, 9.384, 6.925], [4.555, 6.572, 9.955], [8.284, 3.799, 7.349], [0.542, 0.606, 10.525], [8.88, 9.617, 11.472], [10.483, 0.13, 6.052], [6.07, 7.09, 14.549], [7.74, 1.018, 5.934], [6.879, 6.454, 7.078], [4.402, 2.863, 6.094], [0.426, 1.409, 6.922], [9.153, 2.298, 10.609], [3.821, 6.833, 6.366], [3.861, 0.31, 5.323], [4.382, 1.173, 15.294], [0.801, 5.893, 12.471], [8.003, 7.577, 6.749], [0.567, 2.962, 7.313], [3.082, 6.84, 7.844], [0.217, 2.226, 10.326], [7.867, 2.301, 6.921], [8.279, 9.181, 8.946], [9.19, 0.723, 5.18], [6.716, 6.516, 8.697], [3.444, 5.372, 5.739], [4.472, 10.071, 8.373], [1.948, 3.514, 6.739], [8.87, 0.841, 15.279], [4.149, -0.085, 9.929], [2.856, 9.693, 5.969], [7.017, 6.967, 13.25], [6.626, 2.577, 10.787], [3.449, 5.815, 9.029], [2.394, 8.215, 14.257], [9.115, 1.541, 13.837], [8.104, 3.951, 8.94], [0.556, 2.949, 8.931], [3.469, 4.04, 6.689], [7.241, 3.947, 15.748], [7.447, 10.14, 6.716], [9.297, 5.78, 14.293], [2.434, 2.958, 12.251], [3.195, 9.901, 12.42], [2.166, 5.802, 11.612], [2.874, 7.264, 11.841], [3.98, 4.497, 8.194], [5.157, 0.792, 7.547], [2.179, 5.546, 10.002], [10.261, 0.695, 13.046], [4.047, 0.431, 11.445], [7.414, 4.981, 6.653], [8.193, 8.517, 10.395], [6.573, 8.317, 10.652], [7.512, 8.404, 18.976], [2.055, 6.726, 17.274], [0.669, 1.494, 19.194], [7.797, 6.477, 18.06], [10.417, 5.201, 19.133], [4.8, 6.512, 17.321], [4.362, 1.143, 18.123], [3.329, 8.958, 16.818], [5.548, 4.868, 19.214], [0.787, 2.842, 17.663], [2.452, 9.148, 23.478], [5.824, 7.661, 19.793], [2.449, 2.464, 21.952], [9.061, 6.791, 16.123], [5.949, 7.713, 21.958], [9.483, 9.816, 16.457], [4.2, 6.31, 21.472], [5.965, 2.374, 19.893], [9.451, 9.144, 23.482], [7.699, 8.832, 21.665], [2.449, 1.088, 23.424], [9.092, 7.591, 19.894], [4.964, 5.818, 14.611], [4.202, -0.201, 23.049], [1.589, 8.623, 17.871], [8.59, 5.466, 19.604], [2.45, 6.338, 23.427], [0.7, 8.832, 21.662], [0.703, 6.311, 21.471], [7.914, 3.997, 18.363], [0.7, 3.582, 21.659], [5.95, 2.465, 21.952], [7.701, -0.202, 23.05], [2.447, 3.897, 23.478], [7.698, 6.312, 21.471], [2.966, 4.742, 18.94], [4.199, 1.061, 21.468], [7.7, 5.048, 23.051], [0.702, 1.06, 21.466], [9.45, 2.464, 21.952], [10.18, 8.044, 17.393], [5.951, 3.893, 23.481], [6.583, -0.296, 19.183], [4.199, 5.048, 23.053], [7.701, 1.06, 21.467], [4.178, 6.369, 19.254], [0.701, 5.048, 23.05], [9.45, 6.335, 23.425], [4.311, 3.076, 18.904], [4.2, 3.582, 21.664], [2.805, 7.934, 19.625], [9.45, 7.714, 21.956], [7.079, 6.53, 15.744], [4.203, 8.834, 21.661], [9.45, 1.084, 23.42], [9.52, 0.527, 18.178], [2.451, 7.714, 21.955], [7.637, 1.45, 19.245], [0.701, -0.201, 23.048], [2.55, 5.041, 15.469], [6.371, 5.0, 17.251], [2.265, 2.668, 13.832], [5.949, 9.142, 23.486], [9.369, 8.365, 14.916], [9.451, 3.895, 23.479], [2.547, 2.224, 19.826], [3.53, 6.934, 15.807], [1.679, -0.242, 19.052], [1.261, 4.846, 17.803], [5.951, 1.082, 23.419], [7.701, 3.582, 21.662], [5.947, 6.333, 23.427], [10.257, 5.082, 16.409], [0.792, 8.951, 12.192], [8.975, 2.894, 16.648], [9.426, 2.341, 19.902], [0.691, 4.575, 14.331], [5.785, 0.162, 16.702], [7.41, 4.705, 13.671], [7.742, 1.583, 13.011], [5.149, 8.324, 15.018], [4.208, 3.411, 14.928], [9.415, 7.319, 12.794], [9.59, 3.024, 14.276], [9.02, 7.212, 10.672], [7.221, 1.612, 17.328], [2.755, -0.174, 15.158], [4.8, 3.657, 17.032], [5.693, 3.151, 13.235], [7.666, 9.039, 17.065], [0.986, 10.078, 16.372], [3.842, -0.255, 19.655]]}, "run_times": ["melt and quench of 2 cells with the learned potential PET-MAD, 64 runs (164 atoms): 1,919 to 4,267 s each on 4 vCPUs (AMD EPYC, Intel Xeon).", "r²SCAN relaxation in VASP, 128 runs (164 atoms): 941 to 3,904 s each on 16 vCPUs (AMD EPYC, Intel Xeon).", "HSE06 single point in VASP, 4 runs (164 atoms): 1,253 to 2,311 s each on 16 vCPUs (AMD EPYC, Intel Xeon)."]}